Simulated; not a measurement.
{"formula": "Au5Bi2", "space_group": "C2/m", "property": "relaxed structure and formation energy", "method": {"name": "r²SCAN", "program": "dft", "known_error": "On compounds other than oxides and halides in our tests, it missed measured formation enthalpies by 0.06 eV per atom and volumes by 1.6% on average. Its competing phases and elements may have used any of our builds. Put on one zero, their energies agreed within 0.13 meV per atom in nine of ten, but about one magnetic run in fifty ended in another state."}, "notes": ["A learned potential took the relaxation's first steps, and DFT finished it. No distortion of lower symmetry was looked for, except any that an order of spins or orbitals brings, so the crystal may be unstable against one.", "The hull is built from a list of measured and predicted phases of these elements, in the same method. Most of those were relaxed by a learned potential and then loosely by DFT, which in a few left the potential's cell as it was.", "In our tests the cohesive energies of 22 transition metals missed by 0.4 eV per atom on average, and a compound carries its elements' errors in proportion.", "Without spin–orbit coupling, which lowers free atoms of Tl, Pb, Bi and Po, the cohesive energy is too high.", "The states at the Fermi level are averaged over about 0.1 eV.", "A label such as Au1 counts that element's sites, in the structure's order.", "The formation energy is relative to fcc Au and rhombohedral Bi.", "Our list of phases has no other structure of this formula, so none was compared."], "structure": {"cell": {"a": 14.231, "b": 5.824, "c": 8.017, "beta": 113.97}, "sites": [["Au", "4g", 0, 0.2419, 0], ["Au", "4i", 0.1341, 0, 0.8666], ["Au", "4i", 0.3493, 0, 0.5513], ["Au", "8j", 0.2111, 0.2477, 0.2016], ["Bi", "4i", 0.1197, 0, 0.4838], ["Bi", "4i", 0.4273, 0, 0.2444]], "relaxed_in": "r²SCAN", "before_relaxation": {"source": "a calculated one, made by putting other elements into a structure from the Materials Project or the Crystallography Open Database and relaxing it with the learned potential PET-OMat", "space_group": "C2/m", "cell": {"a": 14.937, "b": 5.962, "c": 7.782, "beta": 118.85}, "sites": [["Au", "4g", 0, 0.2461, 0], ["Au", "4i", 0.1306, 0, 0.8553], ["Au", "4i", 0.3616, 0, 0.575], ["Au", "8j", 0.2163, 0.2513, 0.2119], ["Bi", "4i", 0.1028, 0, 0.4407], ["Bi", "4i", 0.4063, 0, 0.2321]]}}, "values": {"formation_energy_eV_per_atom": 0.052, "energy_above_hull_meV_per_atom": 59, "cohesive_energy_eV_per_atom": 3.04, "band_gap_eV": 0.0, "states_at_fermi_level_per_eV_per_atom": 0.33, "unenhanced_sommerfeld_coefficient_mJ_per_K2_per_mol_of_atoms": 0.78, "density_g_per_cm3": 15.35, "volume_Å3_per_atom": 21.68, "magnetic_order": "none", "formation_energy_with_spin_orbit_eV_per_atom": 0.099, "band_gap_with_spin_orbit_eV": 0.0, "states_at_fermi_level_with_spin_orbit_per_eV_per_atom": 0.37, "dimensions_of_bonding": 3, "is_polar": false, "nearest_neighbours_Å": {"Au–Au": 2.77, "Au–Bi": 2.93}, "neighbours": {"Au1": "6 Au at 2.77 to 3.01 Å and 2 Bi at 2.97 Å", "Au2": "6 Au (2 at 2.85, 2 at 2.88 and 2 at 2.90 Å) and 4 Bi (1 at 2.99, 2 at 3.07 and 1 at 3.56 Å)", "Au3": "4 Au (2 at 2.87 and 2 at 3.05 Å) and 5 Bi at 2.93 to 3.09 Å", "Au4": "7 Au at 2.77 to 3.05 Å and 3 Bi (1 at 3.06, 1 at 3.29 and 1 at 3.36 Å)", "Bi1": "9 Au at 2.98 to 3.56 Å and 1 Bi at 3.52 Å", "Bi2": "8 Au at 2.93 to 3.29 Å"}, "lowest_mixture_of_other_formulas": [{"formula": "AuBi", "space_group": "P6_3/mmc", "share_of_atoms": 0.571, "formation_energy_eV_per_atom": -0.012, "structure_is_from": "Alexandria"}, {"formula": "Au", "share_of_atoms": 0.429}], "energy_above_that_mixture_meV_per_atom": 59}, "notes_on_the_results": {"notes": ["The values with spin–orbit coupling rest on a further run, with no atom moved. All the others leave it out. In our tests on four compounds of Pb, formation energies lay 0.12 eV per atom below measured enthalpies on average without the coupling, and 0.03 below with it. The coupling's change in the states at the Fermi level is only rough, above all near a band's edge, since its tetrahedra aren't corrected for the bands' curvature.", "No lower state came from starting with parallel spins."]}, "run_times": {"relaxation_and_ground_state": ["The learned potential PET-MAD, first guess at the structure, which DFT may not use (14 atoms): 12 s on 4 vCPUs (Intel Xeon).", "r²SCAN single point, 5 runs (14 atoms): from 24 s (120 k-points, light settings) to 92 s (288 k-points) on 4 vCPUs (Intel Xeon), summing to 4.1 min.", "r²SCAN relaxation (14 atoms, 135 k-points, 9 steps): 96 s on 4 vCPUs (AMD EPYC).", "r²SCAN relaxation (14 atoms, 135 k-points, 5 steps): 4 s on one H100 GPU.", "r²SCAN single point with band energies (14 atoms, 200 k-points, bands at 209 k-points): 3 s on one H100 GPU.", "r²SCAN single point with density of states (14 atoms, 60 k-points, 480-point k-mesh for the density of states): 59 s on 4 vCPUs (Intel Xeon 6975P-C).", "r²SCAN+SOC single point with density of states (14 atoms, 60 k-points, 480-point k-mesh for the density of states): 64 s on 16 vCPUs (Intel Xeon 6975P-C).", "Together these used 45 vCPU-minutes and 7 s of an H100."]}}